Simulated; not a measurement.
{"formula": "GeSi", "space_group": "F-43m", "property": "point defect", "of": {"defect": "Al on Si's site"}, "method": {"name": "HSE06 supercell at one k-point, with the atoms held where r²SCAN left them after a search in PBEsol, and corrected for its size", "program": "VASP 6.6.1, with our DFT code for the band gap and the permittivities, and pydefect 0.10.1 for the correction", "known_error": "Only two deep acceptors' levels were checked, which were 0.06 and 0.13 eV deeper than measured."}, "notes": ["Charges from +1 to −1 were calculated, in a supercell of 54 atoms whose images lie 11.8 Å apart. There, at one mean-value k-point, away from Γ, VASP relaxed eight defect structures with PBEsol, and then, with r²SCAN, the best at each charge that the defect held. A relaxation stops, often at its first step in the second functional, once it is predicted to gain under 4 meV more in the first or 8 meV in the second, and that gain is counted. One that runs out of steps may have up to 50 meV left. The size correction (after Kumagai and Oba) uses a static permittivity of 13.0.", "Only the nearest neighbours are listed, so longer bonds may be left out.", "A shallow level's depth isn't the hybrid's own, since the model takes its mass and permittivity from the study in r²SCAN."], "caution": "Some of these results are doubtful; see the notes after them.", "structure": {"cell": {"a": 5.545}, "sites": [["Ge", "4a", 0, 0, 0], ["Si", "4c", 0.25, 0.25, 0.25]], "relaxed_in": "r²SCAN", "starting_structure": "a calculated one from the Materials Project"}, "values": {"host_band_gap_eV": 1.1, "stable_charges": [0, -1], "transition_levels": [{"charges": "0/-1", "above_valence_band_eV": 0.03, "below_conduction_band_eV": 1.07, "kind": "shallow acceptor"}]}, "ground_state": {"method": "r²SCAN", "program": "our DFT code", "energy_above_hull_meV_per_atom": 13, "magnetic_order": "none"}, "notes_on_the_results": {"notes": ["VASP then ran HSE06 on two of the defect's structures and on the perfect cell, with the atoms held. Those are the states that were stable in r²SCAN or might become so, and the hybrid hasn't tested any other charge. The valence-band top is the perfect cell's highest level, moved by r²SCAN's step from its k-point to the true top, and the gap of 1.1 eV is HSE06's by our DFT code.", "As the Fermi level rises through the gap, the defect's charge goes from 0 to −1. (0/−1) is shallow: no deeper state of its hole was found, and a hydrogen-like model with a calculated band mass of 0.4 free-electron masses binds it by roughly 0.032 eV. No positive state was found to be stable in the gap.", "Counting from the valence-band top, the study from r²SCAN's energies, in the same gap, has (0/−1) shallow, about 0.032 eV from the valence-band top by a hydrogen-like model.", "At a charge of −1, it has 4 Ge at 2.42 Å, where Si had 4 Ge at 2.40 Å.", "In HSE06 some of the charge is in a band at a charge of 0, so that state is left out.", "These further numbers aren't settled. A state at a charge of 0 isn't counted, since some of the charge is in a band. If it is counted, then by HSE06's own states, at 0 and −1, (0/−1) lies 0.22 eV above the valence-band top. The energy of so spread a hole depends on the cell. At its one k-point, the perfect crystal's highest filled level lies 0.18 eV below the valence-band top, and the hole gains up to 0.11 eV by exchange with itself.", "Another form of this crystal is 5 meV per atom lower, so this one may be unstable to a distortion that this supercell can't hold.", "The remaining notes are on the crystal's structure and ground state.", "At its size, the gap in r²SCAN is typically 20 to 40% too narrow, by our tests, and can be under half the real one."]}, "run_times": {"this_property": ["Our DFT code, r²SCAN single point (2 atoms, 6×6×6 k-mesh): 2 s on 4 vCPUs (AMD EPYC 9R05).", "Our DFT code, HSE06 single point with band energies (2 atoms, 7×7×7 k-mesh, bands at 2 k-points): 6 s on 16 vCPUs (AMD EPYC).", "Our DFT code, r²SCAN single point with band energies (2 atoms, 432 k-points, bands at 4 k-points): 3 s on 4 vCPUs (Intel Xeon 6975P-C).", "Our DFT code, r²SCAN DFPT Γ-point phonons, permittivity and Born charges with their ground state (2 atoms, 7×7×7 k-mesh, 10×10×10 k-mesh for the density and further k-points of its own for the field's response): 12 s on 4 vCPUs (Intel Xeon 6975P-C).", "pydefect, finite-size charge corrections, 8 runs: 2 s each on 4 vCPUs, summing to 16 s.", "Its runs, timed or not, include those on the perfect crystal, and the semilocal search for the defect's structures."]}}